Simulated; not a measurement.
{"formula": "BaV2(P2O7)2", "space_group": "C2/c", "property": "Bader charges", "method": {"name": "r²SCAN+U (U = 1 eV on V), with Bader's analysis of the density", "program": "our DFT code", "known_error": "In our tests on over 100 crystals, our DFT code's and VASP's mean charges of an element differed by 0.01 e in the median, and by about 0.3 e at most, in perchlorates, where our DFT code's match a calculation with all the electrons."}, "notes": ["Sites are numbered by element in the order of the structure's list, and are given only where an element's atoms differ by 0.05 e or more.", "A Bader charge is not an oxidation state: in a salt it's usually smaller, and in an alloy it also counts how the atoms share the space.", "Our own script averages the atoms' charges, and gives any maximum of the density on a bond between two like atoms of a non-metal or metalloid to those atoms.", "The remaining notes are on the crystal's structure and ground state.", "A real form can lie above another if it is made at high pressure or temperature. DFT can also misrank two forms, as r²SCAN puts rutile above anatase, and hcp Co above bcc.", "In our tests on oxides, the gap in r²SCAN with a U missed measured ones by 0.5 eV on average, and was about as often too wide as too narrow.", "r²SCAN+U can choose the wrong magnetic order, or give one to a crystal that really has none."], "caution": "The crystal's structure or ground state is in some doubt; see the notes after the results.", "values": {"mean_charges_e": {"Ba": 1.71, "V": 2.09, "P": 3.88, "O": -1.53}, "charges_of_unlike_sites_e": {"O1": -1.51, "O2": -1.53, "O3": -1.49, "O4": -1.53, "O5": -1.52, "O6": -1.53, "O7": -1.6}, "mean_basin_volumes_Å3": {"Ba": 24.3, "V": 8.1, "P": 2.8, "O": 15.2}}, "structure": {"cell": {"a": 10.663, "b": 10.467, "c": 9.731, "beta": 102.7}, "sites": [["Ba", "4c", 0.25, 0.25, 0], ["V", "4a", 0, 0, 0], ["V", "4e", 0, 0.4512, 0.25], ["P", "8f", 0.0603, 0.3107, 0.5568], ["P", "8f", 0.2192, 0.0436, 0.2999], ["O", "8f", 0.0232, 0.1741, 0.5819], ["O", "8f", 0.0328, 0.4006, 0.8915], ["O", "8f", 0.0669, 0.3342, 0.4054], ["O", "8f", 0.1294, 0.0831, 0.164], ["O", "8f", 0.153, 0.0085, 0.4175], ["O", "8f", 0.1828, 0.4407, 0.2098], ["O", "8f", 0.1999, 0.3264, 0.6561]], "relaxed_in": "r²SCAN+U (U = 1 eV on V)", "starting_structure": "a measured one from the Crystallography Open Database"}, "ground_state": {"method": "r²SCAN+U", "program": "our DFT code", "energy_above_hull_meV_per_atom": 6, "magnetic_order": "ferrimagnetic"}, "notes_on_the_results": {"notes": ["The remaining notes are on the crystal's structure and ground state.", "The crystal lies 6 meV per atom above another structure of this formula, one from the Materials Project in space group P-1."]}, "run_times": {"this_property": ["Our DFT code, r²SCAN+U single point with Bader charges (42 atoms, 75 k-points, spin-polarised): 2.0 min on 16 vCPUs (AMD EPYC)."]}}